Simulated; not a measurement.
{"formula": "CsBaRhF6", "space_group": "F-43m", "property": "relaxed structure and formation energy", "method": {"name": "r²SCAN", "program": "dft", "known_error": "On oxides and halides in our tests, it missed measured formation enthalpies by 0.07 eV per atom and volumes by 1% on average. Its competing phases and elements may have used any of our builds. Put on one zero, their energies agreed within 0.13 meV per atom in nine of ten, but about one magnetic run in fifty ended in another state."}, "notes": ["A learned potential took the relaxation's first steps, and DFT finished it. No distortion of lower symmetry was looked for, except any that an order of spins or orbitals brings, so the crystal may be unstable against one.", "The hull is built from a list of measured and predicted phases of these elements, in the same method. Most of those were relaxed by a learned potential and then loosely by DFT, which in a few left the potential's cell as it was.", "In our tests the cohesive energies of 22 transition metals missed by 0.4 eV per atom on average, and a compound carries its elements' errors in proportion.", "The formation energy is relative to bcc Cs, bcc Ba, fcc Rh and F₂ molecules.", "Our list of phases has no other structure of this formula, so none was compared.", "In our tests on compounds of Rh, Ir, Pd, Pt or Au with oxygen or a halogen, the gap in r²SCAN was typically 30 to 50% narrower than HSE06's, which may itself be too wide."], "values": {"formation_energy_eV_per_atom": -2.914, "energy_above_hull_meV_per_atom": 29, "cohesive_energy_eV_per_atom": 4.41, "band_gap_eV": 2.77, "gap_is_direct": true, "least_direct_gap_eV": 2.77, "density_g_per_cm3": 5.36, "volume_Å3_per_atom": 16.78, "magnetic_order": "none", "dimensions_of_bonding": 3, "is_polar": false, "nearest_neighbours_Å": {"Rh–F": 1.98, "Ba–F": 2.99, "Cs–F": 2.99}, "neighbours": {"Cs": "12 F at 2.99 Å [CsF₁₂ cuboctahedron]", "Ba": "12 F at 2.99 Å [BaF₁₂ cuboctahedron]", "Rh": "6 F at 1.98 Å [RhF₆ octahedron]", "F": "1 Rh at 1.98 Å, 2 Cs at 2.99 Å and 2 Ba at 2.99 Å"}, "shortest_distances_of_other_pairs_Å": {"Cs–Rh": 3.66, "Ba–Rh": 3.66}, "lowest_mixture_of_other_formulas": [{"formula": "Cs2RhF5", "space_group": "Pnma", "share_of_atoms": 0.444, "formation_energy_eV_per_atom": -2.508, "structure_is_by_analogy": true}, {"formula": "BaRhF5", "space_group": "P2_12_12_1", "share_of_atoms": 0.389, "formation_energy_eV_per_atom": -2.91, "structure_is_by_analogy": true}, {"formula": "BaF2", "space_group": "Fm-3m", "share_of_atoms": 0.167, "formation_energy_eV_per_atom": -4.183, "structure_is_from": "the Materials Project"}], "energy_above_that_mixture_meV_per_atom": 29}, "structure": {"cell": {"a": 8.454}, "sites": [["Cs", "4a", 0, 0, 0], ["Ba", "4b", 0.5, 0.5, 0.5], ["Rh", "4c", 0.25, 0.25, 0.25], ["F", "24g", 0.0158, 0.25, 0.25]], "relaxed_in": "r²SCAN", "before_relaxation": {"source": "a calculated one, made by putting other elements into a structure from the Materials Project or the Crystallography Open Database and relaxing it with the learned potential PET-OMat", "space_group": "F-43m", "cell": {"a": 8.61}, "sites": [["Cs", "4a", 0, 0, 0], ["Ba", "4b", 0.5, 0.5, 0.5], ["Rh", "4c", 0.25, 0.25, 0.25], ["F", "24g", 0.0176, 0.25, 0.25]]}}, "notes_on_the_results": {"notes": ["Through its 12 F, Ba shares faces with 4 Rh, and corners with 12 Ba. Through its 6 F, Rh shares faces with 4 Ba. That count leaves out Cs.", "No moments survive from a start with parallel spins.", "The band gap is direct, at X."]}, "run_times": {"relaxation_and_ground_state": ["The learned potential PET-MAD, first guess at the structure, which DFT may not use (9 atoms): 6 s on 4 vCPUs (AMD EPYC).", "r²SCAN single point, 2 runs (9 atoms): 7 s (4×4×4 k-mesh, spin-polarised) and 13 s (7×7×7 k-mesh) on 4 vCPUs (Intel Xeon).", "r²SCAN relaxation (9 atoms, 4×4×4 k-mesh, 3 steps): 6 s on 4 vCPUs (Intel Xeon).", "r²SCAN single point with band energies, 3 runs (9 atoms, 4×4×4 k-mesh): from 7 s (bands at 11 k-points) to 9 s (bands at 33 k-points) on 4 vCPUs (Intel Xeon), summing to 23 s.", "Together these used 3.7 vCPU-minutes."]}}